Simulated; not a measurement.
{"formula": "LaOsGe3", "space_group": "I4mm", "property": "electron–phonon coupling and superconductivity", "method": {"name": "Harmonic phonons and their coupling to the electrons by linear response in PBEsol, with spin–orbit coupling, and then the isotropic Eliashberg equations, with an assumed μ* of 0.13, the conventional value (arXiv:cond-mat/9604124), which we take at the phonons' root mean square energy", "program": "dft", "known_error": "In our tests on 11 heavy superconductors it gave 0.4 to 3.4 times the measured transition temperatures, and typically 0.8 times."}, "notes": ["The mesh of phonons stands for a supercell 12 Å wide. The electrons' smearing of 0.4 eV, with which the phonons were calculated, can hide a weak charge-density wave. For the sums over the Fermi surface, the phonons and their coupling were interpolated onto a much denser mesh.", "A transition temperature of zero means that none was found down to 0.1 K.", "Our own script gets the gap at 0 K, which is Δ and not 2Δ, from the isotropic transition by Mitrović's fit, the coherence length from that gap, and the penetration depth from λ and the plasma energy, as means over directions for a crystal without defects.", "It's in PBEsol since we don't run r²SCAN's linear response with spin–orbit coupling."], "caution": "Some of these results are doubtful; see the notes after them.", "values": {"electron_phonon_coupling_lambda": 0.37, "lambda_by_the_element_that_moves": {"La": 0.09, "Os": 0.08, "Ge": 0.21}, "three_lowest_branches_share_of_lambda_percent": 25, "most_strongly_coupled_share_of_the_zone_that_gives_half_of_lambda_percent": 46, "superconducting_temperature_K": 0.13, "superconducting_temperature_at_other_mu_star_K": {"0.10": 0.38, "0.16": 0}, "superconducting_temperature_anisotropic_K": 0.15, "superconducting_temperature_by_mcmillans_formula_K": 0.15, "superconducting_temperature_by_allen_and_dynes_formula_K": 0.15, "superconducting_gap_meV": 0.02, "london_penetration_depth_nm": 64, "coherence_length_nm": 3700, "sommerfeld_coefficient_with_phonon_enhancement_mJ_per_K2_per_mol_of_formula_units": 6.6, "states_of_both_spins_at_fermi_level_per_eV_per_atom": 0.41, "plasma_energy_eV": 3.6, "root_mean_square_fermi_speed_1e6_m_per_s": 0.49, "coupling_weighted_logarithmic_mean_phonon_energy_meV": 14, "coupling_weighted_root_mean_square_phonon_energy_meV": 17, "lambda_times_mean_square_phonon_energy_meV2": 110, "phonon_energy_below_which_half_of_lambda_lies_meV": 14, "highest_phonon_energy_meV": 35}, "structure": {"cell": {"a": 4.452, "c": 10.18}, "sites": [["La", "2a", 0, 0, 0], ["Os", "2a", 0, 0, 0.3396], ["Ge", "2a", 0, 0, 0.5723], ["Ge", "4b", 0, 0.5, 0.2389]], "relaxed_in": "r²SCAN", "starting_structure": "a calculated one from the Materials Project"}, "ground_state": {"method": "r²SCAN", "program": "dft", "energy_above_hull_meV_per_atom": 0, "magnetic_order": "none"}, "notes_on_the_results": {"notes": ["The values aren't for the structure given, but for the one to which it relaxes again in PBEsol without spin–orbit coupling, where its volume is 2.3% smaller.", "The anisotropic transition temperature is from equations that let the gap vary over the Fermi surface, and follow the density of states away from the Fermi level. At a quarter of that temperature, the middle 90% of the states at the Fermi level have gaps of 0.019 to 0.028 meV, a spread of 41% of their mean. With a transition under 1 K, that spread is unsure, and isn't among the values.", "With an eighth of the points on the mesh for the Fermi surface, λ comes out within 1%, and the transition within 0.1 K. The full mesh's density of states is within 3% of the converged one. The phonons' own mesh wasn't refined. At q = (0.5, 0, 0.5) in the reciprocal axes of the cell that is given, where a distortion would double the primitive cell, the phonons are merely interpolated, so an instability there could be missed."]}, "run_times": {"this_property": ["PBEsol single point, 2 runs (5 atoms): 4 s (5×5×5 k-mesh) and 11 s (864 k-points) on 4 vCPUs (Intel Xeon).", "PBEsol relaxation (5 atoms, 400 k-points, 5 steps): 12 s on 4 vCPUs (Intel Xeon).", "PBEsol+SOC DFPT electron–phonon coupling with its ground state, Boltzmann resistivity and Eliashberg equations (5 atoms, 432 k-points, 16-point q-mesh, 8,192-point fine k- and q-mesh): 1.7 h on 60 vCPUs (Intel Xeon).", "Together these used 100 vCPU-hours."]}}